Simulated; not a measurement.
{"formula": "Rb2CeTeO6", "space_group": "Fm-3m", "property": "band gap", "method": {"name": "HSE06, without phonons or spin–orbit coupling, but for the values that name the coupling", "program": "dft", "known_error": "In our three tests on gaps that end in an empty f level, HSE06 without spin–orbit coupling lay 0 to 1.1 eV above the measured optical gap."}, "notes": ["The change that spin–orbit coupling makes to the gap is from HSE06 made self-consistent with it."], "structure": {"cell": {"a": 8.408}, "sites": [["Rb", "8c", 0.25, 0.25, 0.25], ["Ce", "4a", 0, 0, 0], ["Te", "4b", 0.5, 0.5, 0.5], ["O", "24e", 0.2685, 0, 0]], "relaxed_in": "r²SCAN", "starting_structure": "a calculated one from the Alexandria database"}, "values": {"band_gap_eV": 3.11, "gap_type": "indirect", "valence_top_at": "Γ", "conduction_bottom_at": "L", "least_direct_gap_eV": 3.29, "least_direct_gap_at": "Γ", "band_gap_with_spin_orbit_eV": 3.07, "least_direct_gap_with_spin_orbit_eV": 3.18}, "ground_state": {"method": "r²SCAN", "program": "dft", "energy_above_hull_meV_per_atom": 0, "band_gap_eV": 1.77, "band_gap_with_spin_orbit_eV": 1.68, "magnetic_order": "none"}, "run_times": {"this_property": ["HSE06 single point (10 atoms, 4×4×4 k-mesh): 12 s on 16 vCPUs (Intel Xeon).", "HSE06 single point with band energies (10 atoms, 3×3×3 k-mesh, bands at 2 k-points): 16 s on 16 vCPUs (Intel Xeon).", "HSE06+SOC single point with band energies (10 atoms, 3×3×3 k-mesh, bands at 2 k-points): 48 s on 16 vCPUs (Intel Xeon).", "Together these used 20 vCPU-minutes."]}}